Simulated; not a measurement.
{"formula": "Tl3Mn2GeCl9", "space_group": "P-3m1", "property": "orbital make-up of the electronic states", "method": {"name": "r²SCAN+U+rVV10 (U = 1.7 eV on Mn), with Löwdin's projections of the states", "program": "our DFT code", "known_error": "In our tests on eleven compounds of Cr to Ni, VASP's U, which acts on other orbitals than our DFT code's, gave the d states 1 to 9 points more of the valence edge, in one made the lowest empty state another band's, and moved the d states' centre up by up to 0.4 eV and the anion's p down by up to 0.6 in the five where those were compared, while another choice of orbitals often changes a share by 10 to 60% of itself."}, "notes": ["Our DFT code projects the states on free atoms' orbitals, made orthogonal by Löwdin's method, and our own script averages over energy, so counts and shares are approximate.", "A shell's centre is the mean energy of the middle 80% of its filled states, over all its element's atoms, and its marks are the means around their 10% and 90% points. Its count includes its share of the bonds, so a formally empty shell has one too.", "Energies are from the valence-band top, and states are counted down to −12 eV, or −17 for Tl 6s, Tl 6p, Ge 4s, Ge 4p and Cl 3p. A shell may have gaps between its marks, so its centre is a mean and needn't be a level. Weight in a distant band can pull a mark far out, and the centre too.", "The U lowers the filled states of the shell that it acts on and raises the empty ones, so these figures depend on its size.", "The shares of the highest filled and the lowest empty state are means over any states that are degenerate with them. Those within 0.3 eV can differ, since a flatter band nearby can outweigh that state.", "The rest of the states lies in shells that aren't named, such as most elements' outer s, or in no orbital, as between the atoms. Most metals' empty p shells aren't projected on, so their neighbours' counts and shares take in part of that weight.", "These states are calculated without spin–orbit coupling, which would split Tl 6p.", "The remaining notes are on the crystal's structure and ground state.", "In our tests on five chlorides and bromides, the gap in r²SCAN with a U was up to 1.5 eV too narrow.", "With spin–orbit coupling a gap in r²SCAN+U+rVV10 is usually too narrow, so it needn't be nearer the real one than the gap without.", "r²SCAN+U+rVV10 can choose the wrong magnetic order, or give one to a crystal that really has none."], "values": {"filled_shells": {"Tl 6s": {"electrons_per_atom": 2.0, "centre_eV": -4.18, "lower_mark_eV": -5.3, "upper_mark_eV": -2.0}, "Tl 6p": {"electrons_per_atom": 0.6, "centre_eV": null, "lower_mark_eV": null, "upper_mark_eV": -2.2}, "Mn 3d": {"electrons_per_atom": 5.2, "centre_eV": -3.36, "lower_mark_eV": -5.0, "upper_mark_eV": -1.4}, "Ge 4s": {"electrons_per_atom": 1.9, "centre_eV": -5.76, "lower_mark_eV": -10.1, "upper_mark_eV": -0.2}, "Ge 4p": {"electrons_per_atom": 1.5, "centre_eV": null, "lower_mark_eV": null, "upper_mark_eV": -2.4}, "Cl 3p": {"electrons_per_atom": 5.5, "centre_eV": -2.89, "lower_mark_eV": -5.0, "upper_mark_eV": -1.7}}, "shares_within_0.3_eV_of_the_valence_band_top_percent": {"Cl 3p": 56, "Ge 4s": 23, "Mn 3d": 16, "Ge 4p": 1, "the rest": 4}, "shares_within_0.3_eV_of_the_conduction_band_bottom_percent": {"Ge 4p": 28, "Tl 6p": 26, "Mn 3d": 19, "Cl 3p": 5, "the rest": 22}, "shares_of_the_highest_filled_state_percent": {"Cl 3p": 58, "Ge 4s": 24, "Mn 3d": 14, "Ge 4p": 1, "Tl 6s": 1, "the rest": 3}, "shares_of_the_lowest_empty_state_percent": {"Tl 6p": 87, "Cl 3p": 1, "the rest": 11}}, "structure": {"cell": {"a": 7.139, "c": 8.756}, "sites": [["Tl", "1a", 0, 0, 0], ["Tl", "2d", "1/3", "2/3", 0.3343], ["Mn", "2d", "1/3", "2/3", 0.8394], ["Ge", "1b", 0, 0, 0.5], ["Cl", "3e", 0.5, 0, 0], ["Cl", "6i", 0.1702, 0.8298, 0.6724]], "relaxed_in": "r²SCAN+U+rVV10 (U = 1.7 eV on Mn)", "starting_structure": "a calculated one from the Alexandria database"}, "ground_state": {"method": "r²SCAN+U+rVV10", "program": "our DFT code", "energy_above_hull_meV_per_atom": 40, "magnetic_order": "antiferromagnetic"}, "notes_on_the_results": {"notes": ["Part of Tl 6p lies far down, among the s bands, which pull its lower mark down to −15.5 eV, and can pull its centre too, which comes out at −5.57 eV, so neither is given as a value.", "Part of Ge 4p lies far down, among the s bands, which pull its lower mark down to −15.2 eV, and can pull its centre too, which comes out at −6.36 eV, so neither is given as a value."]}, "run_times": {"this_property": ["Our DFT code, r²SCAN+U+rVV10 single point with density of states (15 atoms, 48 k-points, 567-point k-mesh for the density of states, spin-polarised): 87 s on 16 vCPUs (Intel Xeon)."]}}